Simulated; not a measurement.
{"series": "Core levels after a step on hydroxylated anatase TiO₂(001), with 4.7 terminal OH per nm²: M(NMe₂)₄ binds at O–H and loses NMe₂ as HNMe₂", "what_changes": "the central atom M", "about": "These values are gathered from the members' own records, and the series may have further members that aren't given here. A pair of members is compared in the methods that have both. The methods disagree on it if two put it in opposite orders, each by more than any stated margin, and it's otherwise too close to tell if one is within that margin. Signs are counted likewise. A percentage is null where the mean size is within the margin. Agreement between methods doesn't show that they're right.", "quantities": [{"quantity": "N 1s binding energy from the clean face's vacuum level, in eV", "methods_and_checks": ["Plane-wave PAW DFT in VASP 6.6.1, as the difference of total energies with and without a core hole, corrected on a surface for the hole's periodic images. Each functional takes the same structure, which r²SCAN+rVV10 in our DFT code relaxed, mostly from a learned potential's proposal. Each element's binding energies are tied to one measured line, so the functionals' agreement on their size shows little, and it's their changes between members that test them. The runs have a frozen core, and on our test molecules r²SCAN's 2p shifts of Al, Si, P and S were on average 6 to 7% larger than all-electron PySCF's, by up to 0.6 eV, and some metals' were off by as large a share or more. A small shift whose initial- and final-state parts nearly cancel can be off by a larger one. A member with unlike atoms of an element gives the sort that its note names. Unless the quantity names an element, that atom can be of another element from one member to the next, as the one that binds comes first. Outside metals each face has its own zero, its vacuum level, so a change of binding energy between faces includes that of their potentials, and spectra wouldn't show it as it stands. Members can differ in their site and coverage, and their own records have the known errors."], "members": [{"member": "Ti", "note": "1s of N in C6H18N3Ti, bonded to 2 C and Ti; its sort is unchecked against measurements", "r²SCAN": 403.08, "HSE06": 403.12, "PBEsol": 403.23}, {"member": "Zr", "note": "1s of N in C6H18N3Zr, bonded to 2 C and Zr, and to Ti of the surface; its own record has a doubt; its sort is unchecked against measurements", "r²SCAN": 403.44, "HSE06": 403.59, "PBEsol": 403.55}], "agreement": {"margin": 0.1, "all methods": {"on_each_member's_sign": {"agree": 2, "disagree": 0}, "on_each_pair's_order": {"agree": 1, "disagree": 0}}, "HSE06 against r²SCAN": {"on_each_member's_sign": {"agree": 2, "disagree": 0}, "on_each_pair's_order": {"agree": 1, "disagree": 0}, "mean_difference": 0.095, "mean_absolute_difference_as_percent_of_the_mean_size": 0.0, "mean_absolute_difference_in_changes_between_members_as_percent_of_their_mean_size": 30.6}, "PBEsol against r²SCAN": {"on_each_member's_sign": {"agree": 2, "disagree": 0}, "on_each_pair's_order": {"agree": 1, "disagree": 0}, "mean_difference": 0.13, "mean_absolute_difference_as_percent_of_the_mean_size": 0.0, "mean_absolute_difference_in_changes_between_members_as_percent_of_their_mean_size": 11.1}}}, {"quantity": "C 1s binding energy from the clean face's vacuum level, in eV", "methods_and_checks": ["Plane-wave PAW DFT in VASP 6.6.1, as the difference of total energies with and without a core hole, corrected on a surface for the hole's periodic images. Each functional takes the same structure, which r²SCAN+rVV10 in our DFT code relaxed, mostly from a learned potential's proposal. Each element's binding energies are tied to one measured line, so the functionals' agreement on their size shows little, and it's their changes between members that test them. The runs have a frozen core, and on our test molecules r²SCAN's 2p shifts of Al, Si, P and S were on average 6 to 7% larger than all-electron PySCF's, by up to 0.6 eV, and some metals' were off by as large a share or more. A small shift whose initial- and final-state parts nearly cancel can be off by a larger one. A member with unlike atoms of an element gives the sort that its note names. Unless the quantity names an element, that atom can be of another element from one member to the next, as the one that binds comes first. Outside metals each face has its own zero, its vacuum level, so a change of binding energy between faces includes that of their potentials, and spectra wouldn't show it as it stands. Members can differ in their site and coverage, and their own records have the known errors."], "members": [{"member": "Ti", "note": "1s of C in C6H18N3Ti, bonded to 3 H and N; its sort is unchecked against measurements", "r²SCAN": 290.63, "HSE06": 290.66, "PBEsol": 290.6}, {"member": "Zr", "note": "1s of C in C6H18N3Zr, bonded to 3 H and N; its own record has a doubt; its sort is unchecked against measurements", "r²SCAN": 290.76, "HSE06": 290.83, "PBEsol": 290.66}], "agreement": {"margin": 0.1, "all methods": {"on_each_member's_sign": {"agree": 2, "disagree": 0}, "on_each_pair's_order": {"agree": 0, "disagree": 0, "too_close_to_tell": 1}}, "HSE06 against r²SCAN": {"on_each_member's_sign": {"agree": 2, "disagree": 0}, "on_each_pair's_order": {"agree": 1, "disagree": 0}, "mean_difference": 0.05, "mean_absolute_difference_as_percent_of_the_mean_size": 0.0, "mean_absolute_difference_in_changes_between_members_as_percent_of_their_mean_size": 30.8}, "PBEsol against r²SCAN": {"on_each_member's_sign": {"agree": 2, "disagree": 0}, "on_each_pair's_order": {"agree": 0, "disagree": 0, "too_close_to_tell": 1}, "mean_difference": -0.065, "mean_absolute_difference_as_percent_of_the_mean_size": 0.0, "mean_absolute_difference_in_changes_between_members_as_percent_of_their_mean_size": 53.8}}}, {"quantity": "shift from the substrate's own line, of a surface atom that the species has changed, in eV", "methods_and_checks": ["Plane-wave PAW DFT in VASP 6.6.1, as the difference of total energies with and without a core hole, corrected on a surface for the hole's periodic images. Each functional takes the same structure, which r²SCAN+rVV10 in our DFT code relaxed, mostly from a learned potential's proposal. Each element's binding energies are tied to one measured line, so the functionals' agreement on their size shows little, and it's their changes between members that test them. The runs have a frozen core, and on our test molecules r²SCAN's 2p shifts of Al, Si, P and S were on average 6 to 7% larger than all-electron PySCF's, by up to 0.6 eV, and some metals' were off by as large a share or more. A small shift whose initial- and final-state parts nearly cancel can be off by a larger one. A member with unlike atoms of an element gives the sort that its note names. Unless the quantity names an element, that atom can be of another element from one member to the next, as the one that binds comes first. Outside metals each face has its own zero, its vacuum level, so a change of binding energy between faces includes that of their potentials, and spectra wouldn't show it as it stands. Members can differ in their site and coverage, and their own records have the known errors."], "members": [{"member": "Ti", "note": "1s of surface O bonded to Ti, and to Ti of the species; its sort is unchecked against measurements", "r²SCAN": -0.05, "HSE06": -0.11, "PBEsol": -0.01}, {"member": "Zr", "note": "2p3/2 of surface Ti bonded to 5 O, and to N of the species; its own record has a doubt; its sort is unchecked against measurements. Its energy was slow to settle, probably as electrons drifted into a level that the hole pulls down, so every functional's value may include some or all of that transfer.", "HSE06": -0.43, "PBEsol": -0.33}]}]}